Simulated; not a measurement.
{"formula": "CoPt5As", "space_group": "P4/mmm", "property": "band gap", "method": {"name": "HSE06, without phonons or spin–orbit coupling", "program": "dft", "known_error": "In our tests HSE06 closed several narrow gaps, of up to 0.3 eV, and an optical one of 0.75 eV. A zero can also be false where the real crystal has a lower symmetry."}, "notes": ["The run keeps the crystal's symmetry, so it could miss a gap that needs orbitals or charges to order.", "The remaining notes are on the crystal's structure and ground state.", "r²SCAN puts the magnetic metals Cr, Fe and Co too low in energy beside many of their compounds, so one that has been made can seem unstable, most of all where that element is among its competing phases.", "r²SCAN can give a metal moments that are too large, or that the real one lacks, and can choose the wrong order."], "values": {"band_gap_eV": 0.0}, "structure": {"cell": {"a": 3.91, "c": 7.125}, "sites": [["Co", "1a", 0, 0, 0], ["Pt", "1c", 0.5, 0.5, 0], ["Pt", "4i", 0, 0.5, 0.2743], ["As", "1d", 0.5, 0.5, 0.5]], "relaxed_in": "r²SCAN", "starting_structure": "a calculated one from the Alexandria database"}, "ground_state": {"method": "r²SCAN", "program": "dft", "energy_above_hull_meV_per_atom": 15, "band_gap_eV": 0.0, "band_gap_with_spin_orbit_eV": 0.0, "magnetic_order": "antiferromagnetic"}, "run_times": {"this_property": ["HSE06 single point with band energies (28 atoms, 35 k-points, bands at 12 k-points, spin-polarised): 2.6 min on 32 vCPUs (AMD EPYC).", "HSE06 single point (28 atoms, 35 k-points, spin-polarised): 2.8 min on 16 vCPUs (AMD EPYC).", "Together these used 2.1 vCPU-hours."]}}